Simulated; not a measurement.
{"formula": "NbMoO4", "space_group": "Cmmm", "property": "quasiparticle band gap", "method": {"name": "G₀W₀ from HSE06, without phonons or spin–orbit coupling, but for the values that name the coupling", "program": "VASP 6.6.1", "known_error": "We have no test on such magnets, and in our tests on 15 magnetic insulators of 3d metals, G₀W₀ from HSE06 was within 0.45 eV of the measured gap, mostly an optical one, in five of divalent manganese, and 0.8 to 1.8 eV too wide in the others, but in one more, which r²SCAN leaves nearly without a gap, it was 1.1 eV too narrow."}, "notes": ["The d orbitals of Mo are filled as in the ground state, but neither HSE06 nor G₀W₀ has a U.", "Whether the gap is direct is judged in the zone of the magnetic cell, which is twice as large as the crystal's primitive cell and folds its bands.", "VASP gives the quasiparticle levels, in the ground state's magnetic order, and our own scripts extrapolate them in k-points and basis and interpolate them between k-points.", "The remaining notes are on the crystal's structure and ground state.", "The gap in r²SCAN+U may be too narrow, but a U on Mo or W can also open a gap in a crystal that is really a metal.", "r²SCAN+U can choose the wrong magnetic order, or give one to a crystal that really has none."], "caution": "Some of these results are doubtful; see the notes after them.", "values": {"band_gap_eV": 1.06, "gap_type": "indirect", "least_direct_gap_eV": 1.25, "numerical_error_eV": 0.12, "band_gap_with_spin_orbit_eV": 1.05, "band_gap_in_HSE06_eV": 0.9, "quasiparticle_weight_at_valence_top": 0.75, "quasiparticle_weight_at_conduction_bottom": 0.77}, "structure": {"cell": {"a": 6.738, "b": 6.817, "c": 3.126}, "sites": [["Nb", "2a", 0, 0, 0], ["Mo", "2c", 0.5, 0, 0.5], ["O", "4g", 0.2902, 0, 0], ["O", "4j", 0, 0.187, 0.5]], "relaxed_in": "r²SCAN+U (U = 2.7 eV on Mo)", "starting_structure": "a calculated one from the Materials Project"}, "ground_state": {"method": "r²SCAN+U", "program": "our DFT code", "energy_above_hull_meV_per_atom": 13, "band_gap_eV": 0.84, "magnetic_order": "antiferromagnetic"}, "notes_on_the_results": {"notes": ["By their charge within the atoms' spheres, at the nearest k-points that were calculated, the states at the top are 57% Mo d and 24% O p, and those at the bottom 52% Nb d and 14% Mo d. In these runs HSE06's own gap is 0.90 eV. The electrons' permittivity ε∞, in the RPA on HSE06's orbitals, is 6.1 on the finest mesh, and 6.5 on the one before. The quasiparticles' weights Z are 0.75 at the top and 0.77 at the bottom.", "Convergence: meshes of 4 and 16 k-points, with the screening and the empty bands cut off at 100 eV, put the two edge states 0.95 eV apart. Extrapolating the mesh changes that by 0.00 eV, and extrapolating the basis by +0.11 eV. These steps are numerical, and only their sum is G₀W₀'s gap. The basis's effect was found by G₀W₀ from r²SCAN+U on a coarse mesh, with cutoffs of up to 380 eV, and carried to these states by a fit on their orbitals. The gap's numerical error is about ±0.12 eV, mostly from the basis.", "With spin–orbit coupling and the spins along c, the gap is 1.05 eV. The shifts are those of like states in PBEsol+U, at the edges' k-points and others near them in energy. They are found in a fixed potential, so any reordering of the d orbitals is left out. Self-consistent r²SCAN+U was tried first, but didn't finish, or didn't reach this state or find its like levels.", "HSE06 can hold up moments and open a false gap in a compound of a 4d or 5d metal that is really a metal, as many ruthenates and molybdates are.", "The remaining notes are on the crystal's structure and ground state.", "The crystal lies 13 meV per atom above another structure of this formula, one from our own calculations in space group I4_1md.", "A U works against bonds between atoms of Mo or W, and favours moments in their place: in our tests with r²SCAN, it removed the pairs of MoO₂'s measured structure, and took the real La₂Mo₂O₇ from 9 to 67 meV per atom above the hull. Here such atoms have moments and lie near enough to bond, so those moments, the structure and any gap may be false, and the crystal may seem more stable than it is."]}, "run_times": {"this_property": ["Our DFT code, r²SCAN+U single point with band energies (12 atoms, 256 k-points, bands at 2 k-points, spin-polarised): 19 s on 4 vCPUs (AMD EPYC)."]}}